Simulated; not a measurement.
{"material": "P6/mmm ThIr₅(0001) on P6/mmm AlB₂(0001)", "family": "joints between two conductors", "design": {"substrate": "AlB2", "film": "ThIr5", "fit": 1}, "method": "One abrupt interface between two stoichiometric slabs in vacuum, at 0 K, with the film strained to the substrate. Indices are on the axes of each space group's standard setting. Each crystal was relaxed beforehand in r²SCAN+rVV10 in VASP. The learned potential PET-MAD ranked its faces and endings, and with D3 chose the arrangement, and but for magnetic metals and some other magnets set the film's thinning and inner displacements and each slab's far face, which DFT holds as they are. r²SCAN+rVV10 in our DFT code (PAW, 480 eV, dipole correction) relaxed up to 6 Å on each side of the interface, and the same atoms of each slab alone, for up to three pairs of endings. The values are those of the pair with the highest work of separation less the cost of its two cuts, which is the potential's less what the bare slabs gain in DFT.", "check_against_measurements": {"summary": "The works were compared with published values for 30 pairs. The 6 pairs of solid elements, whose values rest on estimated surface energies, were 0.27 J/m² off (root mean square), but the 24 of a metal on a carbide, nitride or boride, mostly measured as liquid drops and then raised by 28% (the median by which the solid metals' calculated surface energies exceed their liquids' measured surface tensions), were 1.3 J/m² too high on average, and their differences hardly beat predicting none (1.15 against 1.26 J/m²). The work functions of 41 faces, nearly all of elements, were 0.31 eV off, and 0.11 eV too low on average. Works between other compounds, and the distance, are unchecked. About a fifth of the library was added after this comparison: most of its magnets, ordered alloys and semimetals, every crystal of over 24 atoms, and those with Pr, Nd or a noble gas.", "properties": {"work of separation": {"bar": "missed, with an error in a change of 1.18 J/m², against a bar of 0.45 and 1.44 for predicting no change", "least_change_taken_as_resolved": "1.45 J/m²"}, "contact potential": {"bar": "missed, with an error in a change of 0.41 eV, against a bar of 0.30 and 0.82 for predicting no change", "least_change_taken_as_resolved": "0.45 eV"}}}, "warnings": ["Nothing tests how far the two crystals would react in time, or whether this interface could be grown. Other faces, endings or oxygen contents can give very different values."], "caution": "Some of these results are doubtful; see the notes after them.", "substrate": {"formula": "AlB2", "space_group": "P6/mmm", "lattice_lengths_A": [2.988, 2.988, 3.265], "face": "(0001)", "cells_in_the_ending": 1, "outer_planes_before_relaxing": "Al, B₂ at 1.6 Å", "on_the_relaxed_bare_face": "each element's outermost atom lies at a depth of 0.0 Å for Al and 1.7 Å for B", "bare_work_function_eV": 4.52}, "film": {"formula": "ThIr5", "space_group": "P6/mmm", "lattice_lengths_A": [5.281, 5.281, 4.333], "face": "(0001)", "cells_in_the_ending": 1, "outer_planes_before_relaxing": "Ir₃, ThIr₂ at 2.2 Å", "on_the_relaxed_bare_face": "each element's outermost atom lies at a depth of 0.0 Å for Ir and 1.9 Å for Th", "note": "The lattice lengths are the unstrained crystal's, and the bare levels the strained film's.", "bare_work_function_eV": 5.51}, "fit": "1 cell of ThIr₅(0001) on 3 of AlB₂(0001), with [2-1-10] along [1-100], in 23.2 Å² and 54 atoms; the film is strained by −2.0% and −2.0% in the plane and +1.5% along its normal", "values": {"work_of_separation_J_per_m2": 6.12, "shortest_distance_across_A": 2.45, "contact_potential_eV": 0.98}, "standard_errors": {}, "definitions": {"work_of_separation_J_per_m2": "The energy to part the interface into two relaxed slabs, with the film still strained.", "shortest_distance_across_A": "The shortest distance between an atom of the substrate and one of the film.", "contact_potential_eV": "The film's work function less the substrate's, on the bare faces that join."}, "search": ["the learned potential PET-MAD, with D3's dispersion, relaxed 32 placings of 4 pairs of endings, and has a work of separation of 6.87 J/m² for this one", "AlB₂ ends, before relaxing and in one cell of its face, in Al, B₂ at 1.6 Å", "ThIr₅ ends, before relaxing and in one cell of its face, in Ir₃, ThIr₂ at 2.2 Å"], "other_endings": ["in the same DFT with ThIr₅ ending in ThIr₂, Ir₃ at 2.2 Å, which ranks 1.13 J/m² behind: contact potential +0.07 eV and work of separation 4.99 J/m², with a bare work function of 4.60 eV for ThIr₅ and Ir–Al nearest across (its joined cell's furthest atom, of Th, moved 0.61 Å; less sure, for a slab that may have changed form)"], "bonding": "shortest distance across 2.45 Å (Ir–Al, the film's atom first); contacts within 1.17 times their covalent radii and 0.7 Å of both atoms' shortest: Ir–Al 51.7 per nm² at 2.45–2.99 Å", "structure": {"cell_A": [[0.0, 5.176, 0.0], [-4.482, -2.588, 0.0], [0.0, 0.0, 38.4]], "symbols": "B B Al B B Al B B Al B B Al B B Al B B Al B B Al B B Al B B Al B B Al B B Al B B Al Th Ir Ir Ir Ir Ir Th Ir Ir Ir Ir Ir Th Ir Ir Ir Ir Ir", "substrate_atoms": 36, "positions_from_the_learned_potential_A": [[-2.98, 1.74, 7.04], [-1.48, 0.87, 7.04], [-2.98, 0.01, 8.55], [-2.98, 1.73, 10.29], [-1.49, 0.86, 10.29], [-2.99, -0.0, 11.89], [-2.99, 1.73, 13.53], [-1.49, 0.86, 13.53], [-3.0, -0.0, 15.15], [-3.0, 1.72, 16.74], [-1.5, 0.85, 16.74], [-2.99, -0.0, 18.33], [-4.47, -0.85, 7.04], [-2.98, -1.71, 7.04], [-4.47, -2.58, 8.55], [-4.47, -0.86, 10.29], [-2.98, 3.45, 10.29], [0.0, 0.0, 11.89], [-0.0, 1.73, 13.53], [-2.99, -1.73, 13.53], [-0.01, -0.0, 15.18], [-0.0, 1.72, 16.74], [-2.99, 3.44, 16.74], [-4.48, 2.58, 19.58], [-1.48, -0.85, 7.04], [-4.47, 0.87, 7.04], [-1.48, 2.6, 8.55], [-1.49, 4.31, 10.29], [-4.47, 0.86, 10.29], [-1.49, 2.59, 11.89], [-1.49, 4.31, 13.53], [-0.0, 3.45, 13.53], [-1.5, 2.59, 15.15], [-1.5, 4.31, 16.74], [-0.0, 3.45, 16.74], [-1.5, 2.58, 18.33], [-0.0, 5.17, 31.18], [-3.0, -0.03, 31.36], [-1.49, 2.61, 31.36], [-0.0, 2.3, 29.15], [-2.48, 1.43, 29.17], [-2.0, -1.15, 29.15], [-0.0, 5.17, 26.78], [-2.99, 0.0, 27.0], [-1.5, 2.58, 27.0], [-0.01, 2.37, 24.78], [-2.43, 1.4, 24.77], [-2.06, -1.19, 24.78], [-0.0, 5.17, 22.78], [-3.0, -0.01, 22.55], [-1.49, 2.59, 22.55], [-0.0, 2.3, 20.37], [-2.49, 1.44, 20.38], [-1.99, 4.02, 20.37]], "relaxed_positions_A": [[-2.98, 1.74, 7.04], [-1.48, 0.87, 7.04], [-2.98, 0.01, 8.55], [-2.98, 1.73, 10.29], [-1.49, 0.86, 10.29], [-2.99, 0.0, 11.89], [-2.99, 1.73, 13.53], [-1.49, 0.86, 13.53], [-2.98, -0.0, 15.16], [-2.98, 1.72, 16.74], [-1.49, 0.86, 16.73], [-2.98, -0.01, 18.34], [-4.47, -0.85, 7.04], [-2.98, -1.71, 7.04], [-4.47, -2.58, 8.55], [-4.47, -0.86, 10.29], [-2.98, 3.45, 10.29], [0.0, 0.0, 11.89], [0.0, 1.73, 13.53], [-2.99, -1.73, 13.53], [0.0, -0.0, 15.2], [0.01, 1.72, 16.74], [-2.99, 3.44, 16.73], [-4.46, 2.57, 19.59], [-1.48, -0.85, 7.04], [-4.47, 0.87, 7.04], [-1.48, 2.6, 8.55], [-1.49, 4.31, 10.29], [-4.47, 0.86, 10.29], [-1.49, 2.59, 11.89], [-1.49, 4.31, 13.53], [0.0, 3.45, 13.53], [-1.49, 2.59, 15.16], [-1.48, 4.31, 16.74], [0.0, 3.45, 16.73], [-1.48, 2.58, 18.34], [0.02, 5.16, 31.23], [-2.99, -0.04, 31.41], [-1.47, 2.6, 31.41], [0.02, 2.29, 29.21], [-2.47, 1.42, 29.22], [-1.98, -1.16, 29.2], [0.02, 5.16, 26.83], [-2.97, -0.0, 27.06], [-1.48, 2.58, 27.06], [-0.0, 2.46, 24.82], [-2.33, 1.35, 24.8], [-2.13, -1.23, 24.82], [0.01, 5.17, 22.86], [-2.98, -0.02, 22.59], [-1.48, 2.59, 22.59], [0.01, 2.3, 20.42], [-2.47, 1.42, 20.43], [-1.99, 4.02, 20.42]], "largest_force_eV_per_A": 0.058}, "notes_on_the_results": {"warnings": ["The crystals have begun to react or mix, and the values include that. These atoms have lost at least half of their shortest bonds to their own crystal, and are bonded to the other: 1 Al of AlB₂ (from B to Ir).", "In the joined cell, through much of the slab of ThIr₅, some distances between neighbours have changed by about 0.3 Å beyond any strain, so it may no longer have the structure that is named."]}, "run_times": ["structure search with the learned potential PET-MAD and D3 (54 atoms): 114 s on 16 vCPUs (AMD EPYC).", "r²SCAN+rVV10 relaxation of a slab in our DFT code, 5 runs (18 to 54 atoms): 16 to 336 s each on 16 vCPUs (AMD EPYC, Intel Xeon).", "r²SCAN+rVV10 single point of a slab in our DFT code, 5 runs (18 to 54 atoms): 18 to 132 s each on 16 vCPUs (AMD EPYC, Intel Xeon)."]}